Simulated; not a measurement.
{"formula": "Y2PtSe", "space_group": "Cmcm", "property": "orbital make-up of the electronic states", "method": {"name": "r²SCAN, with Löwdin's projections of the states", "program": "our DFT code", "known_error": "In our tests on 61 crystals, our DFT code and VASP agreed within 0.05 eV on a centre and 1 point on a share nine times in ten, but another choice of orbitals often changes a share by 10 to 60% of itself, and typically moves a centre by 0.1 eV, or by 0.3 for an early metal's d and 0.7 for a metal's p."}, "notes": ["Our DFT code projects the states on free atoms' orbitals, made orthogonal by Löwdin's method, and our own script averages over energy, so counts and shares are approximate.", "A shell's centre is the mean energy of the middle 80% of its filled states, over all its element's atoms, and its marks are the means around their 10% and 90% points. Its count includes its share of the bonds, so a formally empty shell has one too.", "Energies are from the Fermi level, and states are counted down to −12 eV, or −17 for Y 4d and Se 4p. A shell may have gaps between its marks, so its centre is a mean and needn't be a level. Weight in a distant band can pull a mark far out, and the centre too.", "Densities of states are of both spins, and are converged to about 5%, except beside narrow peaks and in dips. Those at the Fermi level are averaged over about 0.1 eV, so beside a steep edge they take in its tail.", "The rest of the states lies in shells that aren't named, such as most elements' outer s, or in no orbital, as between the atoms. Most metals' empty p shells aren't projected on, so their neighbours' counts and shares take in part of that weight.", "The d shell of Y is wide enough to take in part of the neighbours' states, so its weight in the filled states and at the Fermi level can be too high.", "These states are calculated without spin–orbit coupling, which would split Pt 5d and Se 4p."], "values": {"filled_shells": {"Y 4d": {"electrons_per_atom": 2.0, "centre_eV": -3.05, "lower_mark_eV": -7.1, "upper_mark_eV": -0.2}, "Pt 5d": {"electrons_per_atom": 9.0, "centre_eV": -3.45, "lower_mark_eV": -4.5, "upper_mark_eV": -2.5}, "Se 4p": {"electrons_per_atom": 4.7, "centre_eV": -4.73, "lower_mark_eV": -5.9, "upper_mark_eV": -3.5}}, "states_at_the_fermi_level_per_eV_per_atom": 0.64, "mean_states_per_eV_per_atom_in_ranges_from_the_fermi_level": {"−1.5 to 0 eV": 0.33, "−0.3 to 0 eV": 0.62, "0 to 0.3 eV": 0.65, "0 to 1.5 eV": 0.57}, "shares_at_the_fermi_level_percent": {"Y 4d": 68, "Pt 5d": 6, "Se 4p": 3, "the rest": 24}, "states_at_the_fermi_level_per_eV_per_atom_of_its_element": {"Y 4d": 0.87, "Pt 5d": 0.15, "Se 4p": 0.077}}, "structure": {"cell": {"a": 3.882, "b": 22.58, "c": 4.263}, "sites": [["Y", "4c", 0, 0.0615, 0.25], ["Y", "4c", 0, 0.3246, 0.25], ["Pt", "4c", 0, 0.4529, 0.25], ["Se", "4c", 0, 0.1931, 0.25]], "relaxed_in": "r²SCAN", "starting_structure": "a calculated one from the Alexandria database"}, "ground_state": {"method": "r²SCAN", "program": "our DFT code", "energy_above_hull_meV_per_atom": 22, "magnetic_order": "none"}, "notes_on_the_results": {"notes": ["Within 1.5 eV of the Fermi level the density of states, per eV and atom and averaged over about 0.1 eV, is highest (1.05) at the upper end of that range. Within 1.5 eV of the Fermi level it is lowest (0.039) at the lower end of that range."]}, "run_times": {"this_property": ["Our DFT code, r²SCAN single point with density of states (8 atoms, 648 k-points, 4,624-point k-mesh for the density of states): 40 s on 16 vCPUs (AMD EPYC)."]}}